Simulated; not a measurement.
{"material": "Al0.67Sc0.33N with Be on 6.25% of the cation sites and compensating vacancies on 2.08% of the N sites, stress-free", "wanted": "its permittivity, stiffness and piezoelectric constants", "series": ["Wurtzites with 3 Be on cation sites and 1 anion vacancy, in a cell of 48 formula units, stress-free: the host changes", "Al0.67Sc0.33N with 3 X on cation sites and 1 anion vacancy, in a cell of 48 formula units, stress-free: the element X changes", "Al0.67Sc0.33N with 3n Be on cation sites and n anion vacancies, in a cell of 48 formula units, stress-free: the number n changes"], "method": "Plane-wave PAW DFT in our DFT code, at 0 K, in a neutral periodic cell of 48 formula units, Al29Sc16Be3N47, with a smooth cutoff centred at 570 eV (510 in HSE06). Structures were searched with the learned potential PET-MAD, and relaxed on the forces of r²SCAN+rVV10. The cations are in one fixed quasi-random arrangement. Vacancies and guest anions are on the lowest sites that a search of the stress-free phase found. The cell's a and c are relaxed, and it keeps its hexagonal shape. Values in r²SCAN, PBEsol, LDA and HSE06 are each relaxed again in that functional, on its own lattice. Gaps are between the last filled and the first empty level on four k-points that include Γ, after a search for lower electronic states. Optical permittivities and Born charges are by perturbation theory, on k-points that our DFT code refines. The ions' harmonic response, the stiffness and the Berry phases are by finite differences on the k-point (¼, ¼, ¼), and in HSE06 on those four points.", "definitions": "Permittivities are relative and at fixed strain, stiffnesses are at fixed field, and piezoelectric constants are the proper ones. All are those of one domain, with no part from moving walls, hopping defects or a change of phase. Axis 3 is c, from a cation to the anion that it bonds along c, and the tensors are averaged about it. d33f = e33/C33 and e31f = e31 − e33·C13/C33 are a clamped film's, kt² = e33²/(e33² + ε₀·ε33·C33), and the sound speed is the longitudinal one at open circuit. The effective polar frequency is that at which one vibration with all the Born charges' strength would give the ions' part of the permittivity. The shifts are means along axis 3, for a field or a strain along it, and linearity is tested only there. Coordinations are Hoppe's effective ones.", "known_errors": ["Mean errors of r²SCAN+rVV10 against measurements at room temperature, with marks that were set beforehand: undoped wurtzites' stiffness, 5% on 15 values (mark 10%); undoped wurtzites' piezoelectric constants, 17% on 6 values (mark 20%); undoped wurtzites' static permittivity, 8% on 5 values (mark 15%); AlScN's stiffness, 5% on 14 values (mark 10%) and 8% on 6 changes with doping (mark 50%); AlScN's piezoelectric constants e, 10% on 11 values (mark 20%) and 22% on 2 changes with doping (mark 50%); AlScN's piezoelectric constants d, 13% on 7 values (mark 30%); d33 in wurtzite alloys other than AlScN, 57% on 4 values (mark 30%), which misses; their gain in d33, 37% on 6 changes with doping (mark 50%); AlN alloys' coupling, 36% on 7 values (mark 30%) and 65% on 2 changes with doping (mark 50%), which misses; AlN alloys' sound speed, 6% on 5 values (mark 7%) and 20% on 3 changes with doping (mark 50%); AlN alloys' static permittivity, 19% on 8 values (mark 20%); wurtzites' optical permittivity, 12% on 11 values (mark 10%) and 37% on 5 changes with doping (mark 50%), which misses.", "For AlN and its alloys alone, the sizes were off by these amounts: static permittivity −35 to +15% (9 values); constants e −13 to +24% (14 values); constants d −22 to +28% (9 values); coupling −4 to +94% (7 values); stiffness −16 to +14% (19 values); optical permittivity −6 to −3% (3 values).", "Most alloys' measured values are films' or resonators', and laboratories differ by up to about half, so that error may not all be the method's. Strained films, GaN's piezoelectric constants and hosts other than AlN, GaN and ZnO weren't checked against measurements.", "Against denser k-meshes, in three alloys, the semilocal permittivities, stiffnesses and e33 moved by 0.2% at most, and the shears' e by under 2%.", "In 8 polar cells VASP, along our DFT code's patterns of shifts, differed on average by 12.6% in the ions' part of ε33, 1.2% in e33 and 0.3% in C33.", "In 12 nitride alloys, the standard deviation between two or three quasi-random arrangements was 0 to 8% in e33, 1 to 12% in d33f and 0 to 5% in ε33."], "phases": {"wurtzite": {"static_permittivity_33": {"r²SCAN+rVV10": 13.21, "r²SCAN": 13.13, "PBEsol": 14.51, "LDA": 14.36, "HSE06": 12.94}, "static_permittivity_11": {"r²SCAN+rVV10": 10.08, "r²SCAN": 9.87, "PBEsol": 10.54, "LDA": 10.2, "HSE06": 9.58}, "optical_permittivity_33": {"r²SCAN+rVV10": 5.28, "r²SCAN": 5.24, "PBEsol": 5.83, "LDA": 5.78, "HSE06": 4.98}, "optical_permittivity_11": {"r²SCAN+rVV10": 5.02, "r²SCAN": 4.99, "PBEsol": 5.47, "LDA": 5.44, "HSE06": 4.75}, "e33_C_per_m2": {"r²SCAN+rVV10": 2.56, "r²SCAN": 2.43, "PBEsol": 2.77, "LDA": 2.91, "HSE06": 2.52}, "e31_C_per_m2": {"r²SCAN+rVV10": -0.63, "r²SCAN": -0.64, "PBEsol": -0.67, "LDA": -0.75, "HSE06": -0.67}, "e15_C_per_m2": {"r²SCAN+rVV10": -0.26, "r²SCAN": -0.26, "PBEsol": -0.24, "LDA": -0.27, "HSE06": -0.27}, "d33_pm_per_V": {"r²SCAN+rVV10": 22.6, "r²SCAN": 20.7, "PBEsol": 30.4, "LDA": 33.2, "HSE06": 22.6}, "d31_pm_per_V": {"r²SCAN+rVV10": -8.1, "r²SCAN": -7.5, "PBEsol": -10.7, "LDA": -11.7, "HSE06": -8.2}, "d15_pm_per_V": {"r²SCAN+rVV10": -2.9, "r²SCAN": -2.9, "PBEsol": -2.8, "LDA": -3.0, "HSE06": -2.9}, "d33f_pm_per_V": {"r²SCAN+rVV10": 13.05, "r²SCAN": 11.89, "PBEsol": 15.76, "LDA": 16.14, "HSE06": 12.57}, "e31f_C_per_m2": {"r²SCAN+rVV10": -2.14, "r²SCAN": -2.06, "PBEsol": -2.57, "LDA": -2.85, "HSE06": -2.21}, "thickness_coupling_kt2_percent": {"r²SCAN+rVV10": 22.2, "r²SCAN": 19.9, "PBEsol": 25.3, "LDA": 26.9, "HSE06": 21.7}, "C33_GPa": {"r²SCAN+rVV10": 196, "r²SCAN": 204, "PBEsol": 175, "LDA": 180, "HSE06": 201}, "C11_GPa": {"r²SCAN+rVV10": 276, "r²SCAN": 281, "PBEsol": 271, "LDA": 286, "HSE06": 286}, "C12_GPa": {"r²SCAN+rVV10": 128, "r²SCAN": 130, "PBEsol": 135, "LDA": 146, "HSE06": 133}, "C13_GPa": {"r²SCAN+rVV10": 116, "r²SCAN": 119, "PBEsol": 120, "LDA": 131, "HSE06": 122}, "C44_GPa": {"r²SCAN+rVV10": 89, "r²SCAN": 90, "PBEsol": 86, "LDA": 91, "HSE06": 92}, "sound_speed_along_c_km_per_s": {"r²SCAN+rVV10": 8.73, "r²SCAN": 8.79, "PBEsol": 8.41, "LDA": 8.5, "HSE06": 8.8}, "gap_eV": {"r²SCAN+rVV10": 2.46, "r²SCAN": 2.55, "PBEsol": 2.02, "LDA": 2.0, "HSE06": 3.35}, "lattice_constants_A": {"r²SCAN+rVV10": [3.253, 4.981], "r²SCAN": [3.256, 4.999], "PBEsol": [3.257, 4.957], "LDA": [3.234, 4.901], "HSE06": [3.256, 4.98]}, "what_explains_them_in_r²SCAN+rVV10": {"c_over_a": 1.531, "mean_u": 0.3968, "least_and_most_buckling_of_a_column_A": [0.03, 0.76], "volume_per_cation_site_A3": 22.82, "density_g_per_cm3": 3.315, "by_element": {"Al": {"coordination": 3.9, "bond_A": 1.901, "bader_charge_e": 2.49, "born_charge_11_33_e": [2.61, 2.76], "shift_against_N_pm_per_MV_per_cm": 0.27, "shift_against_N_pm_per_percent_of_strain": 1.13}, "Sc": {"coordination": 3.9, "bond_A": 2.073, "bader_charge_e": 1.88, "born_charge_11_33_e": [3.0, 3.26], "shift_against_N_pm_per_MV_per_cm": 0.44, "shift_against_N_pm_per_percent_of_strain": 2.15}, "Be": {"coordination": 3.0, "bond_A": 1.727, "bader_charge_e": 1.72, "born_charge_11_33_e": [1.8, 1.69], "shift_against_N_pm_per_MV_per_cm": 0.4, "shift_against_N_pm_per_percent_of_strain": 2.07}, "N": {"coordination": 3.7, "bond_A": 1.924, "bader_charge_e": -2.29, "born_charge_11_33_e": [-2.75, -2.92]}}, "largest_shear_stress_that_the_held_shape_leaves_GPa": 1.1, "vacancies'_and_guest_anions'_sites": [{"what": "anion vacancy", "bonded_sites": ["Al", "Be", "Be", "Sc"], "nearest_dopant_A": 1.9}], "effective_polar_frequency_11_33_per_cm": [576, 487], "ions'_part_of_the_permittivity_33": {"linear": 7.93, "between fields of ±1 MV/cm": 7.92}, "with_the_ions_clamped": {"e33_C_per_m2": -0.49, "C33_GPa": 360}, "ions'_part_of_e33_C_per_m2": {"linear": 3.06, "between strains of ±0.5%": 3.08}}}}, "changes": {"from": "AlN with Sc on 33.3% of the cation sites, stress-free", "the wurtzite phase's static permittivity along c": {"r²SCAN+rVV10": 0.28, "r²SCAN": 0.24, "PBEsol": 0.6, "LDA": 0.6, "HSE06": 0.16, "methods_agree_on_the_sign": "yes"}, "the wurtzite phase's e33, in C/m²": {"r²SCAN+rVV10": 0.04, "r²SCAN": 0.02, "PBEsol": 0.08, "LDA": 0.06, "HSE06": -0.01, "methods_agree_on_the_sign": "too close to tell"}, "the wurtzite phase's d33 with its plane clamped, in pm/V": {"r²SCAN+rVV10": 0.99, "r²SCAN": 0.57, "PBEsol": 1.24, "LDA": 0.85, "HSE06": 0.4, "methods_agree_on_the_sign": "yes"}, "the wurtzite phase's thickness coupling kt², in %": {"r²SCAN+rVV10": 1.2, "r²SCAN": 0.6, "PBEsol": 1.3, "LDA": 0.5, "HSE06": 0.3, "methods_agree_on_the_sign": "yes"}, "the wurtzite phase's C33, in GPa": {"r²SCAN+rVV10": -13, "r²SCAN": -9, "PBEsol": -10, "LDA": -7, "HSE06": -7, "methods_agree_on_the_sign": "yes"}}, "r²SCAN+rVV10_structure_of_the_wurtzite_phase": {"cell_A": [[9.759, 0.0, 0.0], [0.0, 11.268, 0.0], [0.0, 0.0, 9.963]], "fractional_positions": {"Al": "0.0039 0.0026 0.0026; 0.1703 0.2459 0.0028; 0.0038 0.1599 0.2571; 0.9948 0.0064 0.5074; 0.1558 0.2547 0.5022; 0.9958 0.1728 0.7507; 0.1635 0.4137 0.7492; 0.1592 0.9233 0.2588; 0.9942 0.5002 0.5051; 0.9948 0.6666 0.7413; 0.1603 0.9180 0.7504; 0.3343 0.1690 0.2628; 0.5051 0.4091 0.2567; 0.5121 0.2504 0.5028; 0.3348 0.4967 0.0067; 0.5018 0.7469 0.0004; 0.5114 0.9183 0.2606; 0.5151 0.7491 0.5069; 0.5068 0.9109 0.7466; 0.8410 0.2103 0.0176; 0.6676 0.1590 0.2625; 0.6755 0.9981 0.5086; 0.8351 0.2474 0.5066; 0.6800 0.1698 0.7474; 0.8390 0.9205 0.2588; 0.6754 0.5038 0.5075; 0.8305 0.7505 0.5053; 0.6761 0.6633 0.7570; 0.8402 0.9202 0.7492", "Sc": "0.1514 0.4148 0.2333; 0.9841 0.4885 0.9630; 0.1544 0.7485 0.0113; 0.1574 0.7522 0.4839; 0.3342 0.9974 0.0044; 0.5061 0.2585 0.0028; 0.3379 0.9987 0.4878; 0.3327 0.1659 0.7364; 0.5143 0.4220 0.7462; 0.3392 0.6712 0.2432; 0.3328 0.4933 0.4868; 0.3317 0.6696 0.7468; 0.6679 0.9969 0.9929; 0.8241 0.4121 0.2518; 0.8349 0.7501 0.9970; 0.6769 0.6668 0.2438", "Be": "0.9905 0.6973 0.2720; 0.8376 0.4169 0.6853; 0.6138 0.5225 0.0198", "N": "0.9998 0.0027 0.1942; 0.1673 0.2319 0.1937; 0.9963 0.1673 0.4461; 0.1442 0.4132 0.4428; 0.0000 0.0081 0.6967; 0.1506 0.2557 0.6914; 0.0051 0.1700 0.9442; 0.1767 0.4090 0.9478; 0.9776 0.4945 0.1634; 0.1502 0.7573 0.2260; 0.9797 0.6579 0.4425; 0.1496 0.9313 0.4449; 0.9950 0.4963 0.7038; 0.1510 0.7569 0.6977; 0.9980 0.6599 0.9275; 0.1562 0.9223 0.9424; 0.3380 0.0001 0.2253; 0.5039 0.2429 0.2136; 0.3331 0.1860 0.4577; 0.5230 0.4117 0.4494; 0.3350 0.9830 0.6998; 0.5189 0.2443 0.6935; 0.3300 0.1711 0.9452; 0.5002 0.4325 0.9512; 0.3430 0.4882 0.2039; 0.5088 0.7668 0.1881; 0.3501 0.6746 0.4547; 0.5233 0.9097 0.4497; 0.3221 0.4930 0.6938; 0.5196 0.7493 0.6963; 0.3367 0.6617 0.9679; 0.5005 0.9020 0.9349; 0.6717 0.0004 0.2047; 0.8345 0.2310 0.1975; 0.6729 0.1621 0.4520; 0.8336 0.4128 0.4657; 0.6726 0.0015 0.7021; 0.8374 0.2564 0.6957; 0.6828 0.1749 0.9373; 0.6514 0.4913 0.1793; 0.8519 0.7629 0.2030; 0.6718 0.6646 0.4523; 0.8373 0.9180 0.4526; 0.6946 0.5061 0.6946; 0.8334 0.7547 0.7005; 0.6567 0.6551 0.9515; 0.8489 0.9263 0.9380"}}, "run_times": ["one phase's search with PET-MAD, and its r²SCAN+rVV10 relaxations in our DFT code, 2 runs (95 atoms): 678 to 1,223 s each on 8 vCPUs (AMD EPYC).", "r²SCAN+rVV10 relaxations and responses to fields and strains, for 1 phase, in our DFT code (95 atoms): 1,232 s on 16 vCPUs (Intel Xeon 6975P-C).", "the phases relaxed again in r²SCAN, in our DFT code, with steps from PET-MAD (95 atoms): 95 s on 8 vCPUs (Intel Xeon).", "r²SCAN relaxations and responses to fields and strains, for 1 phase, in our DFT code (95 atoms): 625 s on 16 vCPUs (Intel Xeon).", "the phases relaxed again in PBEsol, in our DFT code, with steps from PET-MAD (95 atoms): 66 s on 8 vCPUs (Intel Xeon).", "PBEsol relaxations and responses to fields and strains, for 1 phase, in our DFT code (95 atoms): 560 s on 16 vCPUs (AMD EPYC 9755).", "the phases relaxed again in LDA, in our DFT code, with steps from PET-MAD (95 atoms): 38 s on 8 vCPUs (AMD EPYC).", "LDA relaxations and responses to fields and strains, for 1 phase, in our DFT code (95 atoms): 358 s on 16 vCPUs (Intel Xeon).", "HSE06 relaxations and responses to fields and strains, for 1 phase, in our DFT code (95 atoms): 3,709 s on 16 vCPUs (AMD EPYC)."]}